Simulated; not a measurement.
{"formula": "ZnMnF4", "space_group": "P2_1/c", "property": "refractive index and optical absorption", "method": {"name": "r²SCAN+U by independent particles, moved to HSE06's gap, without excitons, local fields, phonons or spin–orbit coupling", "program": "dft", "known_error": "We have no test on magnets, and in our tests on 54 other crystals with direct gaps over 1.2 eV, it missed the refractive index measured below the gap by 3% on average."}, "notes": ["In a magnet one shift for all transitions is crude, and those within an ion's own shell, which colour many such crystals, are missing.", "The onsets share the error of HSE06's gap. We have no test on such salts of divalent manganese, and in our tests on ten ionic halides without moments, to which it gave 4 to 6 eV, HSE06 was 1.1 to 2.6 eV narrower than the measured band gap.", "The remaining notes are on the crystal's structure and ground state.", "In our tests on five chlorides and bromides, the gap in r²SCAN with a U was up to 1.5 eV too narrow. We have tested no fluoride, whose gap may be several eV too narrow.", "r²SCAN+U can choose the wrong magnetic order, or give one to a crystal that really has none."], "values": {"refractive_index_at_long_wavelengths": 1.51, "electronic_permittivity": 2.27, "refractive_index_at_589_nm": 1.52, "refractive_index_at_589_nm_by_polarisation": {"at 33° from a": 1.51, "along b": 1.51, "at 54° from c": 1.53}, "birefringence_at_long_wavelengths": 0.023, "birefringence_at_589_nm": 0.024, "abbe_number": 71, "onset_of_direct_absorption_at_1_per_μm_eV": 5.53, "onset_above_band_gap_eV": 1.04, "onset_of_direct_absorption_at_10_per_μm_eV": 7.31, "direct_absorption_at_589_nm_per_μm": 0, "efficiency_of_an_ideal_solar_cell_0.5_μm_thick_by_direct_absorption_percent": 0.0}, "structure": {"cell": {"a": 5.746, "b": 4.818, "c": 5.751, "beta": 111.73}, "sites": [["Zn", "2a", 0, 0, 0], ["Mn", "2d", 0.5, 0, 0.5], ["F", "4e", 0.1423, 0.2031, 0.3387], ["F", "4e", 0.3416, 0.6808, 0.6387]], "relaxed_in": "r²SCAN+U (U = 1.7 eV on Mn)", "starting_structure": "a calculated one from the Alexandria database"}, "ground_state": {"method": "r²SCAN+U", "program": "dft", "energy_above_hull_meV_per_atom": 3, "magnetic_order": "antiferromagnetic"}, "notes_on_the_results": {"notes": ["Every transition is moved up by 1.22 eV, which makes the least direct gap 4.49 eV, as in HSE06. That is also its band gap, to within 0.02 eV.", "The transition across r²SCAN+U's least direct gap is forbidden or nearly so: its Kane energy 2|p|²/m is under 0.01 eV. No transition at that point up to 3.0 eV higher has a mean Kane energy of 1 eV.", "Direct absorption that is under 1 per μm, but can still matter in a thick piece, begins at the least direct gap of 4.49 eV.", "Some polarisation reaches 1 per μm at 5.39 eV, and at 5.95 eV all of them do, a spread of 0.56 eV. The first polarisation lies nearly perpendicular to the bc plane and the last along c, 82° apart.", "Up to 11 eV, the mean ε₂, smoothed, has a peak of 1.7 at 10.4 eV."]}, "run_times": {"this_property": ["HSE06 single point with band energies (24 atoms, 18 k-points, bands at 6 k-points, spin-polarised): 50 s on 16 vCPUs (AMD EPYC).", "r²SCAN+U single point with independent-particle optics, 2 runs (24 atoms, 128 k-points, spin-polarised): 49 s (1 k-point for the optics, 57 empty bands) and 17 min (87 empty bands) on 16 vCPUs (AMD EPYC).", "Together these used 5.1 vCPU-hours."]}}